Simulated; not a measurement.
{"formula": "ScAl8", "space_group": "I4/mmm", "property": "electric field gradients and quadrupole couplings", "method": {"name": "r²SCAN", "program": "dft", "known_error": "In our tests on 74 crystals, 83 quadrupole couplings of various elements lay typically 10% from the measured ones, and within 25% four times in five, though small ones can be far off."}, "notes": ["The gradients are for atoms at rest. Vzz is the tensor's principal value of largest size. A coupling is the size of eQVzz/h, for the isotope's tabulated quadrupole moment Q (Stone, IAEA, INDC(NDS)-0833, 2021). A site's number counts its element's sites in the structure's order."], "caution": "Some of these results are doubtful; see the notes after them.", "values": {"sites": {"Sc": {"Vzz_1e21_V_per_m2": 0.08, "asymmetry": 0.0, "isotope": "45Sc", "quadrupole_coupling_size_MHz": 0.449, "highest_NQR_line_MHz": 0.096}, "Al1": {"Vzz_1e21_V_per_m2": 0.87, "asymmetry": 0.7, "Vzz_axis": "at right angles to c", "isotope": "27Al", "quadrupole_coupling_size_MHz": 3.1, "highest_NQR_line_MHz": 0.861}, "Al2": {"Vzz_1e21_V_per_m2": -0.65, "asymmetry": 0.64, "Vzz_axis": "at right angles to c (along its bonds to Al and Sc)", "isotope": "27Al", "quadrupole_coupling_size_MHz": 2.29, "highest_NQR_line_MHz": 0.644}}}, "structure": {"cell": {"a": 8.638, "c": 4.037}, "sites": [["Sc", "2a", 0, 0, 0], ["Al", "8h", 0.3293, 0.3293, 0], ["Al", "8i", 0.3375, 0, 0]], "relaxed_in": "r²SCAN", "starting_structure": "a calculated one from the Alexandria database"}, "ground_state": {"method": "r²SCAN", "program": "dft", "energy_above_hull_meV_per_atom": 100, "magnetic_order": "none"}, "notes_on_the_results": {"notes": ["By Löwdin's projections, Al1's p orbital along the axis of Vzz holds 0.64 electrons, and the two across it 0.71 each on average; Al2's p orbital along the axis of Vzz holds 0.75 electrons, and the two across it 0.69 each on average. These counts move charge from anions to cations, so they compare only between sites with like neighbours, and to about 0.03 electron. In our tests an imbalance of under 0.2 electron followed the gradient poorly.", "At Sc, a coarser mesh of k-points may change the gradient by up to a quarter, or by 0.04 × 10²¹ V/m² where it is small."]}, "run_times": {"this_property": ["r²SCAN single point with electric field gradients (9 atoms, 2,560 k-points): 6 s on 16 vCPUs (Intel Xeon).", "r²SCAN single point with electric field gradients (9 atoms, 1,296 k-points): 10 s on 4 vCPUs (AMD EPYC).", "r²SCAN single point (9 atoms, 648 k-points): 9 s on 4 vCPUs (AMD EPYC).", "Together these used 2.9 vCPU-minutes."]}}